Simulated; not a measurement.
{"formula": "CaLa3Ga4", "space_group": "P4/mmm", "property": "Bader charges", "method": {"name": "r²SCAN, with Bader's analysis of the density", "program": "our DFT code", "known_error": "In our tests on over 100 crystals, our DFT code's and VASP's mean charges of an element differed by 0.01 e in the median, and by about 0.3 e at most, in perchlorates, where our DFT code's match a calculation with all the electrons."}, "notes": ["A Bader charge is not an oxidation state: in a salt it's usually smaller, and in an alloy it also counts how the atoms share the space.", "Our own script averages the atoms' charges, and gives any maximum of the density on a bond between two like atoms of a non-metal or metalloid to those atoms.", "Electrons between the atoms, as in an electride, count as an atom's unless the density has a maximum there."], "structure": {"cell": {"a": 5.277, "c": 7.559}, "sites": [["Ca", "1a", 0, 0, 0], ["La", "1b", 0, 0, 0.5], ["La", "1c", 0.5, 0.5, 0], ["La", "1d", 0.5, 0.5, 0.5], ["Ga", "4i", 0, 0.5, 0.2433]], "relaxed_in": "r²SCAN", "starting_structure": "a calculated one from the Alexandria database"}, "values": {"mean_charges_e": {"Ca": 1.31, "La": 1.2, "Ga": -1.23}, "mean_basin_volumes_Å3": {"Ca": 14.9, "La": 24.9, "Ga": 30.2}}, "ground_state": {"method": "r²SCAN", "program": "our DFT code", "energy_above_hull_meV_per_atom": 89, "magnetic_order": "none"}, "run_times": {"this_property": ["Our DFT code, r²SCAN single point with Bader charges (8 atoms, 400 k-points): 23 s on 4 vCPUs (AMD EPYC)."]}}